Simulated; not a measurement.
{"formula": "Y6Si2Se3S", "space_group": "C2/m", "property": "relaxed structure and formation energy", "method": {"name": "r²SCAN", "program": "dft", "known_error": "On compounds other than oxides and halides in our tests, it missed measured formation enthalpies by 0.06 eV per atom and volumes by 1.6% on average. Its competing phases and elements may have used any of our builds. Put on one zero, their energies agreed within 0.13 meV per atom in nine of ten, but about one magnetic run in fifty ended in another state."}, "notes": ["A learned potential took the relaxation's first steps, and DFT finished it. No distortion of lower symmetry was looked for, except any that an order of spins or orbitals brings, so the crystal may be unstable against one.", "The hull is built from a list of measured and predicted phases of these elements, in the same method. Most of those were relaxed by a learned potential and then loosely by DFT, which in a few left the potential's cell as it was.", "In our tests the cohesive energies of 22 transition metals missed by 0.4 eV per atom on average, and a compound carries its elements' errors in proportion.", "The states at the Fermi level are averaged over about 0.1 eV.", "A label such as Y1 counts that element's sites, in the structure's order.", "The formation energy is relative to hcp Y (ferromagnetic in r²SCAN, unlike the real metal; the moments lower that metal by about 40 meV per Y atom), diamond Si, trigonal Se and orthorhombic S₈.", "Our list of phases has no other structure of this formula, so none was compared."], "values": {"formation_energy_eV_per_atom": -1.768, "energy_above_hull_meV_per_atom": 18, "cohesive_energy_eV_per_atom": 5.48, "band_gap_eV": 0.0, "states_at_fermi_level_per_eV_per_atom": 0.29, "unenhanced_sommerfeld_coefficient_mJ_per_K2_per_mol_of_atoms": 0.68, "density_g_per_cm3": 4.93, "volume_Å3_per_atom": 24.08, "magnetic_order": "none", "dimensions_of_bonding": 3, "is_polar": false, "nearest_neighbours_Å": {"Y–Si": 2.77, "Y–S": 2.84, "Y–Se": 2.94}, "neighbours": {"Y1": "2 Si at 2.81 Å, 1 S at 2.86 Å and 3 Se (2 at 2.94 and 1 at 2.97 Å)", "Y2": "3 Si (2 at 2.84 and 1 at 2.85 Å) and 3 Se (1 at 2.94 and 2 at 2.97 Å)", "Y3": "1 Si at 2.77 Å, 2 S at 2.84 Å and 3 Se (2 at 2.94 and 1 at 2.95 Å)", "Si": "6 Y at 2.77 to 2.85 Å [octahedron]", "Se1 and Se2": "6 Y at 2.94 to 2.97 Å [SeY₆ octahedron, angles 86 to 94°]", "S": "6 Y (4 at 2.84 and 2 at 2.86 Å) [SY₆ octahedron, angles 87 to 93°]"}, "shortest_distances_of_other_pairs_Å": {"Y–Y": 3.92}, "lowest_mixture_of_other_formulas": [{"formula": "Y3SiSe2", "space_group": "Immm", "share_of_atoms": 0.75, "formation_energy_eV_per_atom": -1.754, "structure_is_by_analogy": true}, {"formula": "Y3SiS2", "space_group": "Immm", "share_of_atoms": 0.25, "formation_energy_eV_per_atom": -1.88, "structure_is_from": "the Materials Project"}], "energy_above_that_mixture_meV_per_atom": 18}, "structure": {"cell": {"a": 17.843, "b": 4.069, "c": 8.199, "beta": 103.87}, "sites": [["Y", "4i", 0.1648, 0, 0.5951], ["Y", "4i", 0.1695, 0, 0.0752], ["Y", "4i", 0.4939, 0, 0.2547], ["Si", "4i", 0.3342, 0, 0.1688], ["Se", "2a", 0, 0, 0], ["Se", "4i", 0.3358, 0, 0.6647], ["S", "2c", 0, 0, 0.5]], "relaxed_in": "r²SCAN", "before_relaxation": {"source": "a calculated one from the Alexandria database", "space_group": "C2/m", "cell": {"a": 17.876, "b": 4.076, "c": 8.212, "beta": 103.97}, "sites": [["Y", "4i", 0.1643, 0, 0.5945], ["Y", "4i", 0.1694, 0, 0.0747], ["Y", "4i", 0.4941, 0, 0.2563], ["Si", "4i", 0.3338, 0, 0.1688], ["Se", "2a", 0, 0, 0], ["Se", "4i", 0.3355, 0, 0.6653], ["S", "2c", 0, 0, 0.5]]}}, "notes_on_the_results": {"notes": ["Through its 3 Se and 1 S, Y1 shares edges with 5 Y, and corners with 10 Y (Y–S/Se–Y 86 to 180°). Through its 3 Se, Y2 shares edges with 3 Y, and corners with 9 Y (Y–Se–Y 86 to 180°). Through its 3 Se and 2 S, Y3 shares edges with 8 Y, and corners with 9 Y (Y–S/Se–Y 86 to 180°). That count leaves out Si.", "No lower state came from starting with parallel spins."]}, "run_times": {"relaxation_and_ground_state": ["The learned potential PET-MAD, first guess at the structure, which DFT may not use (12 atoms): 12 s on 4 vCPUs (AMD EPYC).", "r²SCAN single point, 2 runs (12 atoms): 17 s (36 k-points, spin-polarised) and 17 s (135 k-points, light settings) on 4 vCPUs (AMD EPYC).", "r²SCAN single point, 3 runs (12 atoms): from 9 s to 10 s (both of those: 135 k-points, spin-polarised, light settings) on 16 vCPUs (AMD EPYC), summing to 28 s.", "r²SCAN relaxation (12 atoms, 135 k-points, 5 steps): 13 s on 16 vCPUs (AMD EPYC).", "r²SCAN single point with band energies (12 atoms, 160 k-points, bands at 225 k-points): 14 s on 16 vCPUs (AMD EPYC).", "Together these used 18 vCPU-minutes."]}}